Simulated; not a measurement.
{"formula": "Nb6VRh", "space_group": "I4/mmm", "property": "magnetic moments under pressure", "method": {"name": "r²SCAN, from cells of slightly less and more volume with the shape and atoms relaxed, at 0 K", "program": "dft", "known_error": "In our tests of r²SCAN on three strongly magnetic metals, the net moment's fall with pressure was within 12% of the measured one in two of them, but three times too small in YFe₂, and in 29 crystals whose d ln m/d ln V was 1 or more, another meta-GGA found no magnetic order in half, and typically differed by a factor of two in the rest."}, "caution": "The crystal's structure or ground state is in some doubt; see the notes after the results.", "values": {"log_moment_slope_with_log_volume": 16.0, "hydrostatic_bulk_modulus_GPa": 177}, "structure": {"cell": {"a": 4.577, "c": 12.889}, "sites": [["Nb", "4e", 0, 0, 0.2456], ["Nb", "8g", 0, 0.5, 0.1225], ["V", "2a", 0, 0, 0], ["Rh", "2b", 0, 0, 0.5]], "relaxed_in": "r²SCAN", "starting_structure": "a calculated one from the Alexandria database"}, "ground_state": {"method": "r²SCAN", "program": "dft", "energy_above_hull_meV_per_atom": 47, "magnetic_order": "antiferromagnetic", "kind_of_order_is_decided_in_this_method": false}, "notes_on_the_results": {"notes": ["With 2% less and more volume (steps of 0.02 in ln V), and the shape and atoms relaxed, in the same magnetic order, the pressure changes by +3.68 and −3.40 GPa, which is a bulk modulus of 177 GPa. Each 1% of volume changes a by 0.37% and c by 0.26%.", "The integral of the spin density's size, which is 0.13 μB per atom, changes by −36.33% when squeezed and by +27.62% when stretched, so d ln m/d ln V is 15.99.", "The remaining notes are on the crystal's structure and ground state.", "The magnetic order is undecided, since the lowest states are too close to rank with confidence. Only some starts reach its moments, and DFT often gives such a metal moments that the real one lacks, so this one's may not be real."]}, "run_times": {"this_property": ["r²SCAN relaxation in a fixed cell, 7 runs (16 atoms, 320 k-points, spin-polarised): from 75 s to 2.1 min (both of those: 2 steps) on 16 vCPUs (Intel Xeon), summing to 12 min."]}}